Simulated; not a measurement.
{"formula": "KNa2O(OH)", "space_group": "I4mm", "property": "point defect", "of": {"defect": "O vacancy", "site": ["O", "2a", 0, 0, 0.364]}, "method": {"name": "DD-RSH-CAM supercell at one k-point, with the atoms held where r²SCAN left them after a search in PBEsol, and corrected for its size", "program": "VASP 6.6.1, with our DFT code for the band gap and the permittivities, and pydefect 0.10.1 for the correction", "known_error": "Seven anion vacancies' levels were 0.2 eV from measured ones on average."}, "notes": ["In our tests on nine oxides of Zn, Cd or main-group metals, DD-RSH-CAM's gap was always wider than the measured one, by 0.7 eV on average. So this gap may be too wide, and levels may lie nearer one edge or both than is given.", "The remaining notes are on the crystal's structure and ground state.", "The gap in r²SCAN is typically 20 to 30% too narrow, by our tests."], "caution": "Some of these results are doubtful; see the notes after them.", "values": {"host_band_gap_eV": 6.13, "stable_charges": [2, 1, 0], "further_charges_may_be_stable": true, "transition_levels": [{"charges": "+2/+1", "above_valence_band_eV": 3.15, "below_conduction_band_eV": 2.99}, {"charges": "+1/0", "above_valence_band_eV": 4.2, "below_conduction_band_eV": 1.94}]}, "structure": {"cell": {"a": 3.901, "c": 10.448}, "sites": [["K", "2a", 0, 0, 0], ["Na", "4b", 0, 0.5, 0.2416], ["O", "2a", 0, 0, 0.364], ["O", "2a", 0, 0, 0.6302], ["H", "2a", 0, 0, 0.4601]], "relaxed_in": "r²SCAN", "starting_structure": "a calculated one, made by putting other elements into a structure from the Materials Project or the Crystallography Open Database and relaxing it with the learned potential PET-OMat"}, "ground_state": {"method": "r²SCAN", "program": "our DFT code", "energy_above_hull_meV_per_atom": 41, "magnetic_order": "none"}, "notes_on_the_results": {"notes": ["Charges from +2 to 0 were calculated, in a supercell of 54 atoms whose images lie 9.8 Å apart. There, at one mean-value k-point, away from Γ, VASP relaxed seven defect structures with PBEsol, and then, with r²SCAN, the best at each charge that the defect held. A relaxation stops, often at its first step in the second functional, once it is predicted to gain under 4 meV more in the first or 8 meV in the second, and that gain is counted. One that runs out of steps may have up to 50 meV left. The size correction (after Kumagai and Oba) uses a static permittivity of 8.2 to 14.2 by axis. Of two sites it is on the one that is lowest at a charge of +2, by 0.46 eV in PBEsol. Its other charges were started only there, and on another site its levels may differ.", "VASP then ran DD-RSH-CAM on three of the defect's structures and on the perfect cell, with the atoms held. Those are the states that were stable in r²SCAN or might become so, and the hybrid hasn't tested any other charge. The valence-band top is the perfect cell's highest level, moved by r²SCAN's step from its k-point to the true top, and the gap of 6.1 eV is DD-RSH-CAM's by our DFT code. DD-RSH-CAM's share of exact exchange falls from 100% at short range to 37% at long range, which is the inverse of the crystal's electronic permittivity, and is half way between at 0.4 Å.", "As the Fermi level rises through the gap, the defect's charge goes from +2 to +1, then 0. (+2/+1) lies 3.15 eV above the valence-band top and 2.99 eV below the conduction-band bottom. (+1/0) lies 4.20 eV above the valence-band top and 1.94 eV below the conduction-band bottom. No negative state was found to be stable in the gap.", "Counting from the valence-band top, the study from r²SCAN's energies, in HSE06's gap of 3.8 eV, has (+2/+1) at 1.66 eV; (+1/0) at 2.11 eV. That puts (+2/+1) 2.18 eV and (+1/0) 1.73 eV below HSE06's conduction-band bottom.", "At a charge of +2, its nearest H (at first 1.00 Å away) moves about 0.85 Å outwards. At a charge of +1, with one unpaired electron, its nearest H (at first 1.00 Å away) moves about 0.95 Å outwards. At a charge of 0, one H atom nearby moves 1.4 Å, into the empty site, and then has 4 Na at 2.25 Å.", "At a charge of +2, DD-RSH-CAM leaves a force of 2.3 eV/Å, net of any in the perfect cell, on an atom, so that state might gain up to some tenths of an eV by relaxing.", "No run was made at a negative charge, since the search stops where PBEsol shows no level of the defect's own for more electrons, so such a state isn't ruled out.", "At a charge of 0 it has in effect become H on O's site beside a vacancy of H. No barrier to that change was calculated, so a plain vacancy may persist, with other levels. Only the nearest neighbours are listed, so longer bonds may be left out."]}, "run_times": {"this_property": ["Our DFT code, r²SCAN DFPT permittivity and Born charges with their ground state (6 atoms, 128 k-points, further k-points of its own for the field's response): 12 s on 4 vCPUs (Intel Xeon).", "Our DFT code, RPA@r²SCAN dielectric matrix at one q-point with its ground state (6 atoms, 9 k-points, 714 empty bands, 150 eV screening cutoff): 12 s on 4 vCPUs (Intel Xeon).", "Our DFT code, DD-RSH-CAM single point (6 atoms, 147 k-points): 3.3 min on 16 vCPUs (Intel Xeon).", "Our DFT code, DD-RSH-CAM's screened stand-in single point with band energies, 2 runs (6 atoms, 147 k-points): 3.9 min (bands at 2 k-points) and 5.2 min (bands at 1 k-point) on 16 vCPUs (Intel Xeon).", "Our DFT code, r²SCAN single point (6 atoms, 128 k-points): 5 s on 4 vCPUs (Intel Xeon).", "Our DFT code, HSE06 single point with band energies, 2 runs (6 atoms, 147 k-points): 2.6 min (bands at 2 k-points) and 2.7 min (bands at 1 k-point) on 16 vCPUs (Intel Xeon).", "Our DFT code, r²SCAN single point with band energies (6 atoms, 243 k-points, bands at 4 k-points): 5 s on 4 vCPUs (Intel Xeon).", "Our DFT code, r²SCAN DFPT Γ-point phonons, permittivity and Born charges with their ground state (6 atoms, 128 k-points, further k-points of its own for the field's response): 17 s on 4 vCPUs (Intel Xeon).", "pydefect, finite-size charge corrections, 10 runs: 1 to 3 s each on 4 vCPUs, summing to 21 s.", "Its runs, timed or not, include those on the perfect crystal, and the semilocal search for the defect's structures."]}}